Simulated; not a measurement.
{"property": "binding energies and charge levels of a defect pair", "host": "α-Al₂O₃", "formula": "Al2O3", "space_group": "R-3c", "defect": "Cl on a site of O next to Hf on a site of Al", "symbol": "Cl_O–Hf_Al", "method": "The defects' values and the gaps are calculated by DFT, and not measured. The main ones are the hybrid HSE06's, with PBE0's and r²SCAN's beside them where those were obtained. The program is the DFT code, a plane-wave PAW code, at 420 eV, with one mean-value k-point in each supercell. In every functional the cell is held at r²SCAN's lattice, and the host's sites and the distances between them are r²SCAN's. At each charge r²SCAN relaxed many starts in the small cell (sites, bonds made or broken, spins and random moves), and the best of those in the main cell. HSE06 then relaxed the best few at the charges that might be stable, with further starts where a carrier might settle on one atom. PBE0, whose gap is wider, relaxed HSE06's lowest states again. Charged cells have Kumagai and Oba's correction (Phys. Rev. B 89, 195205), by our own code, with the static permittivity. Band edges are the perfect crystal's in the same functional, a hybrid's from a coarse mesh plus r²SCAN's change to a fine one, and they aren't shifted to the measured gap. A state of the pair counts only if its parts' own sites are within 1.33 times the shortest distance between such sites, or a guest that has left its site is itself that near. A charge that had seemed stable with them further apart had a second search, for nearest pairs alone. Some of the pair's states weren't run in PBE0 or the large cell. A hybrid's band edges have the atoms where its own relaxed perfect supercell has them. As a check of the size, r²SCAN's lowest structures were relaxed again in the large cell. There is no spin–orbit coupling, dispersion term or vibrational energy. Each run's spin is collinear and fixed. Open shells with no net spin were tried only on dangling bonds in a covalent crystal, or where some moments had turned over by themselves. Holes on separate anions were mostly tried only with parallel spins, so their net spin is undecided.", "known_error": "Against 60 measured levels of pairs, most of them in Si and none a deep one in an oxide, this method's HSE06 missed by 0.09 eV on average and by at most 0.42, so close levels or spins may be in the wrong order, and 14 of the 60 came out metastable or at or beyond a band's edge. Against 18 measured binding energies HSE06 missed by 0.21 eV on average and by at most 0.74, nearly always binding too strongly. Other functionals' values weren't checked against measurements. Levels in wide-gap oxides and nitrides are probably less sure, since they move with the share of exact exchange. The large cell moved about 95% of r²SCAN's levels and bindings by 0.09 eV or less, though it tends to move a layered host's further. Searching 61 defects again, with three times the random moves, found a lower state in HSE06 for 5 of them, by 0.2 to 0.5 eV, and at 7 of 183 stable charges.", "definitions": "The two parts are nearest neighbours of their kinds of site, and an interstitial lies beside its partner or on an atom beside it. A binding energy is the separate parts' energy less the pair's, so it's positive where they attract. At a fixed charge the parts share it in the cheapest way that their counted states allow, which may leave a hole (h⁺) or an electron (e⁻) to the crystal. At a given Fermi level each has its own stable charge, and electrons come and go at that level. A neutral defect is the lowest of its neutral state and its charged ones with their carriers given to the crystal, at the band's edge or self-trapped. Each charge has the lowest sites, shape and spin that were found for it, so a level may join states on unlike sites. Levels are thermodynamic. Stable charges, structures and unlabelled values are HSE06's. A level at or just beyond an edge is of a localised state, and may lie inside the real gap, above all where HSE06's is too narrow. Another functional's values are for the same charges, from its own valence band, and may lie outside its own gap. They're left out where no such state was obtained in it, or its lowest isn't counted. A state isn't counted if a carrier has over 30% of its weight spread on the far half of the atoms, so shallow, hydrogen-like levels are missing, and such a donor or acceptor shows as charged across the gap. Nor is one in which the host breaks down at an extreme charge, by joining its anions with more holes than the parts bring or by further atoms leaving their sites, though most that have a milder charge's shape do count, as do most pairs with v_O at +2. Such states weren't searched in full. Where a note says that a state is so much lower as another defect, with its parts further apart or in a distorted cell, that is before any charge correction. A state's energy is its cell's less the perfect cell's, with its electrons exchanged at the valence band's top and no reservoir for its atoms. Its nearest atoms are in Å from its middle. An atom's moment is the spin in its share of the cell, which can be a neighbour's dangling bond's. A small v is a vacancy.", "notes_with_values_in_HSE06_unless_they_name_another_method": ["Some of these results are doubtful; see the notes after them."], "band_gap_eV": {"HSE06": 8.11, "PBE0": 8.86, "r2SCAN": 7.14}, "binding_energies": {"at_fixed_charge": [{"reaction": "Cl_O(+1) + Hf_Al(+1) → Cl_O–Hf_Al(+2)", "binding_eV": {"HSE06": -0.47, "PBE0": -0.48, "r2SCAN": -0.44, "r2SCAN_in_the_large_cell": -0.41}}, {"reaction": "Cl_O(+1) + Hf_Al(0) → Cl_O–Hf_Al(+1)", "binding_eV": {"HSE06": 0.29, "PBE0": 0.28, "r2SCAN": 0.26, "r2SCAN_in_the_large_cell": 0.27}}, {"reaction": "Cl_O(+1) + Hf_Al(-1) → Cl_O–Hf_Al(0)", "binding_eV": {"HSE06": 0.7, "r2SCAN": 0.76}}, {"reaction": "Cl_O(-1) + Hf_Al(-1) → Cl_O–Hf_Al(-2)", "binding_eV": {"HSE06": 1.74, "PBE0": 1.75, "r2SCAN": 1.81, "r2SCAN_in_the_large_cell": 1.88}}, {"reaction": "Cl_O(-1) + Hf_Al(-2) → Cl_O–Hf_Al(-3)", "binding_eV": {"HSE06": 1.73, "r2SCAN": 1.79}}], "by_fermi_level_in_HSE06": [{"fermi_level": "the valence band's top", "reaction": "Cl_O(+1) + Hf_Al(+1) → Cl_O–Hf_Al(+2)", "binding_eV": {"HSE06": -0.47}}, {"fermi_level": "mid-gap", "reaction": "Cl_O(+1) + Hf_Al(+1) → Cl_O–Hf_Al(+2)", "binding_eV": {"HSE06": -0.47}}, {"fermi_level": "the conduction band's bottom", "reaction": "Cl_O(-1) + Hf_Al(-2) → Cl_O–Hf_Al(-3)", "binding_eV": {"HSE06": 1.73}}], "between_neutral_defects_in_HSE06": {"binding_eV": {"HSE06": 1.37}, "with_their_carriers_in_the_crystal": ["Cl_O(+1)"]}, "further_apart_in_r2SCAN": {"charge": 2, "about": "Some pairings beyond nearest neighbours, on the nearest pair's kinds of site, each relaxed once at its spin, with no search. A negative energy means that it's bound more strongly.", "pairings": [{"sites_apart_Å": 3.22, "energy_above_the_nearest_pair_eV": {"r2SCAN": -0.25}}, {"sites_apart_Å": 3.43, "energy_above_the_nearest_pair_eV": {"r2SCAN": -0.23}}, {"sites_apart_Å": 3.56, "energy_above_the_nearest_pair_eV": {"r2SCAN": -0.11}}, {"sites_apart_Å": 3.86, "energy_above_the_nearest_pair_eV": {"r2SCAN": -0.06}}, {"sites_apart_Å": 4.16, "energy_above_the_nearest_pair_eV": {"r2SCAN": -0.05}}, {"sites_apart_Å": 4.33, "energy_above_the_nearest_pair_eV": {"r2SCAN": -0.08}}]}}, "stable_charges_in_HSE06": [2, 1, 0, -2, -3], "charge_transition_levels": [{"transition": "(+2/+1)", "above_valence_band_eV": {"HSE06": 6.02, "PBE0": 6.41, "r2SCAN": 5.25, "r2SCAN_in_the_large_cell": 5.26}, "below_conduction_band_in_HSE06_eV": 2.09}, {"transition": "(+1/0)", "above_valence_band_eV": {"HSE06": 7.03, "r2SCAN": 6.23}, "below_conduction_band_in_HSE06_eV": 1.08}, {"transition": "(0/-2)", "above_valence_band_eV": {"HSE06": 7.27, "r2SCAN": 6.56}, "below_conduction_band_in_HSE06_eV": 0.84}, {"transition": "(-2/-3)", "above_valence_band_eV": {"HSE06": 8.0, "r2SCAN": 7.21}, "below_conduction_band_in_HSE06_eV": 0.12}], "levels_of_metastable_charges_between": [{"transition": "(0/-1)", "above_valence_band_eV": {"HSE06": 7.56, "r2SCAN": 6.8}, "below_conduction_band_in_HSE06_eV": 0.55}, {"transition": "(-1/-2)", "above_valence_band_eV": {"HSE06": 6.98, "r2SCAN": 6.31}, "below_conduction_band_in_HSE06_eV": 1.13}], "parts_alone": {"Cl_O": {"stable_charges_in_HSE06": [1, -1], "charge_transition_levels": [{"transition": "(+1/-1)", "above_valence_band_eV": {"HSE06": 7.79, "PBE0": 8.18, "r2SCAN": 7.09, "r2SCAN_in_the_large_cell": 7.08}, "below_conduction_band_in_HSE06_eV": 0.32}], "levels_of_metastable_charges_between": [{"transition": "(0/-1)", "above_valence_band_eV": {"HSE06": 7.27, "PBE0": 7.66, "r2SCAN": 6.64, "r2SCAN_in_the_large_cell": 6.63}, "below_conduction_band_in_HSE06_eV": 0.84}]}, "Hf_Al": {"stable_charges_in_HSE06": [1, 0, -1, -2], "charge_transition_levels": [{"transition": "(+1/0)", "above_valence_band_eV": {"HSE06": 6.78, "PBE0": 7.17, "r2SCAN": 5.95, "r2SCAN_in_the_large_cell": 5.94}, "below_conduction_band_in_HSE06_eV": 1.33}, {"transition": "(0/-1)", "above_valence_band_eV": {"HSE06": 7.44, "PBE0": 7.82, "r2SCAN": 6.73, "r2SCAN_in_the_large_cell": 6.71}, "below_conduction_band_in_HSE06_eV": 0.67}, {"transition": "(-1/-2)", "above_valence_band_eV": {"HSE06": 7.98, "PBE0": 8.37, "r2SCAN": 7.19, "r2SCAN_in_the_large_cell": 7.16}, "below_conduction_band_in_HSE06_eV": 0.13}]}}, "states": [{"method": "HSE06", "charge": 4, "stable_for_fermi_levels_eV": null, "net_spin_μB": 2, "structure": "One Hf lies between the sites, with 6 O at 1.95 to 2.23 Å and 1 Cl at 2.70 Å. One Cl lies on a 4-fold site of O, with 3 Al at 2.21 to 2.27 Å, 7 O at 2.59 to 2.84 Å and 1 Hf at 2.70 Å. A 6-fold site of Al is empty, 1.24 Å from the Hf and 1.74 Å from the Cl. Those two atoms are 2.70 Å apart. Its largest moments, in μB, are 0.71 on O, 0.70 on O, 0.25 on O and 0.21 on O.", "energy_eV": {"HSE06": -15699.348}, "of_which_Kumagai_Oba_correction_eV": 3.68}, {"method": "HSE06", "charge": 3, "stable_for_fermi_levels_eV": null, "net_spin_μB": 1, "structure": "One Hf lies between the sites, with 6 O at 1.94 to 2.26 Å and 1 Cl at 2.70 Å. One Cl lies on a 4-fold site of O, with 3 Al at 2.16 to 2.25 Å, 6 O at 2.56 to 2.80 Å and 1 Hf at 2.70 Å. A 6-fold site of Al is empty, 1.15 Å from the Hf and 1.83 Å from the Cl. Those two atoms are 2.70 Å apart. Its largest moments, in μB, are 0.71 on O and 0.21 on O.", "energy_eV": {"HSE06": -15699.455}, "of_which_Kumagai_Oba_correction_eV": 2.281}, {"method": "HSE06", "charge": 2, "stable_for_fermi_levels_eV": [0.0, 6.02], "net_spin_μB": 0, "structure": "One Hf lies 0.31 Å from a 6-fold site of Al, with 5 O at 1.91 to 2.19 Å and 1 Cl at 2.43 Å. One Cl lies on a 4-fold site of O, with 3 Al at 2.15 to 2.27 Å, 1 Hf at 2.43 Å and 8 O at 2.64 to 2.78 Å. Those two atoms are 2.43 Å apart.", "energy_eV": {"HSE06": -15699.851}, "of_which_Kumagai_Oba_correction_eV": 1.275, "nearest_atoms": ["Hf -0.89 0.00 -0.83", "Cl 0.89 0.00 0.83", "O -2.70 0.03 -1.44", "O 0.07 -1.64 -1.40", "O 0.28 1.49 -1.45", "O -1.55 1.21 0.78", "Al 1.81 -1.69 1.78", "Al 1.87 1.60 -0.23", "O -1.47 -1.33 0.81", "Al -0.87 -0.10 2.27"], "next_state_found": {"method": "HSE06", "higher_by_eV": {"HSE06": 0.34}, "net_spin_μB": 0, "structure": "One Al lies between the sites, with 6 O at 1.79 to 2.11 Å. One Cl lies on a 4-fold site of O, with 2 Al at 2.13 to 2.16 Å, 1 Hf at 2.38 Å and 4 O at 2.58 to 2.75 Å. One Hf lies on a 6-fold site of Al, with 5 O at 1.93 to 2.06 Å and 1 Cl at 2.38 Å. A 6-fold site of Al is empty, 1.50 Å from the Al, 1.89 Å from the Cl and 2.74 Å from the Hf."}}, {"method": "HSE06", "charge": 1, "stable_for_fermi_levels_eV": [6.02, 7.03], "net_spin_μB": 1, "structure": "One Cl lies on a 4-fold site of O, with 3 Al at 2.13 to 2.27 Å, 1 Hf at 2.37 Å and 6 O at 2.63 to 2.74 Å. One Hf lies on a 6-fold site of Al, with 5 O at 2.00 to 2.23 Å and 1 Cl at 2.37 Å. Those two atoms are 2.37 Å apart. Its largest moments, in μB, are 0.61 on Hf.", "energy_eV": {"HSE06": -15693.832}, "of_which_Kumagai_Oba_correction_eV": 0.464, "nearest_atoms": ["Cl -0.45 -0.73 0.81", "Hf 0.45 0.73 -0.81", "O 1.17 -1.00 -1.51", "O 1.41 2.38 -1.45", "O -1.52 0.85 -1.46", "Al -2.37 -0.68 1.75", "Al 0.46 -2.36 -0.27", "O 1.88 0.82 0.83", "O -0.41 1.99 0.80", "Al 0.37 0.85 2.22"]}, {"method": "HSE06", "charge": 0, "stable_for_fermi_levels_eV": [7.03, 7.27], "net_spin_μB": 2, "structure": "One Cl lies on a 4-fold site of O, with 3 Al at 2.11 to 2.26 Å, 1 Hf at 2.33 Å and 4 O at 2.62 to 2.72 Å. One Hf lies on a 6-fold site of Al, with 5 O at 2.09 to 2.28 Å and 1 Cl at 2.33 Å. Those two atoms are 2.33 Å apart. Its largest moments, in μB, are 1.13 on Hf, 0.17 on Cl, 0.12 on O and 0.10 on O.", "energy_eV": {"HSE06": -15686.806}, "of_which_Kumagai_Oba_correction_eV": 0, "nearest_atoms": ["Cl -0.44 -0.72 0.80", "Hf 0.44 0.72 -0.80", "O 1.22 -1.04 -1.59", "O -1.53 0.89 -1.50", "O 1.46 2.42 -1.50", "Al -2.34 -0.64 1.70", "Al 0.48 -2.28 -0.34", "O 1.90 0.86 0.82", "Al 0.38 0.90 2.14", "O -0.41 2.10 0.81"], "next_state_found": {"method": "HSE06", "higher_by_eV": {"HSE06": 0.09}, "net_spin_μB": 0, "structure": "One Cl lies on a 4-fold site of O, with 3 Al at 2.12 to 2.30 Å, 1 Hf at 2.36 Å and 6 O at 2.64 to 2.73 Å. One Hf lies 0.64 Å from a 6-fold site of Al, with 5 O at 1.94 to 2.23 Å, 1 Cl at 2.36 Å and 1 Al at 2.52 Å. Those two atoms are 2.36 Å apart. Of the host's other atoms, these have drawn apart: O–Al from 1.97 to 2.65 Å, O–Al from 1.97 to 2.77 Å and Al–O from 1.97 to 2.65 Å."}}, {"method": "HSE06", "charge": -1, "stable_for_fermi_levels_eV": null, "net_spin_μB": 1, "structure": "One Cl lies on a 4-fold site of O, with 3 Al at 2.14 to 2.26 Å, 1 Hf at 2.42 Å and 6 O at 2.69 to 2.77 Å. One Hf lies 0.36 Å from a 6-fold site of Al, with 5 O at 2.02 to 2.31 Å and 1 Cl at 2.42 Å. Those two atoms are 2.42 Å apart. Of the host's other atoms, these have drawn apart: O–Al from 1.97 to 2.80 Å, Al–O from 1.97 to 2.79 Å and Al–O from 1.97 to 2.65 Å. Its largest moments, in μB, are 0.54 on Hf.", "energy_eV": {"HSE06": -15679.247}, "of_which_Kumagai_Oba_correction_eV": -0.175}, {"method": "HSE06", "charge": -2, "stable_for_fermi_levels_eV": [7.27, 8.0], "net_spin_μB": 0, "structure": "One Al lies between the sites, with 3 O at 1.78 to 1.95 Å and 1 Cl at 2.21 Å. One O lies between the sites, with 3 Al at 1.82 to 1.93 Å, 1 Hf at 1.97 Å and 3 O at 2.11 to 2.37 Å. One Cl lies 0.46 Å from a 4-fold site of O, with 3 Al at 2.21 to 2.26 Å, 1 Hf at 2.45 Å and 7 O at 2.50 to 2.85 Å. One Hf lies 0.31 Å from a 6-fold site of Al, with 5 O at 1.97 to 2.31 Å and 1 Cl at 2.45 Å. A 6-fold site of Al is empty, 1.73 Å from the Al, 4.58 Å from the O and 1.66 Å from the Cl. A 4-fold site of O is empty, 2.12 Å from the Al, 1.25 Å from the O and 3.13 Å from the Cl. The two empty sites are 3.43 Å apart.", "energy_eV": {"HSE06": -15672.27}, "of_which_Kumagai_Oba_correction_eV": 0.007, "nearest_atoms": ["Al 1.10 -0.72 0.23", "O -0.91 -0.04 -2.17", "Cl 0.46 1.03 1.44", "Hf -1.18 0.69 -0.36", "O 0.41 -2.11 1.12", "Al -1.34 -1.78 -2.46", "O 2.76 -0.34 0.93", "Al 0.94 -0.16 -2.09", "Al -1.30 0.81 -3.86", "O 2.06 -1.94 -0.96", "Al -1.28 -1.82 0.37", "O -2.50 -0.59 -3.45", "O 1.85 -1.75 3.39", "O -3.12 1.03 -1.13", "O -0.18 2.46 -1.14", "O -2.13 -0.35 1.31", "O -0.51 -0.40 3.44", "O 1.93 0.92 3.46", "Al 1.30 2.57 0.05", "O 0.58 1.04 -3.47", "Al -1.45 0.89 2.63", "O -2.04 2.19 1.17", "O 0.39 -1.68 -3.27", "Al 1.08 -0.42 4.43", "O -0.57 -3.06 -1.10", "O -2.78 -1.76 -1.11"], "next_state_found": {"method": "HSE06", "higher_by_eV": {"HSE06": 0.5}, "net_spin_μB": 0, "structure": "One Cl lies on a 4-fold site of O, with 3 Al at 2.10 to 2.30 Å, 1 Hf at 2.33 Å and 4 O at 2.60 to 2.71 Å. One Hf lies 0.33 Å from a 6-fold site of Al, with 5 O at 2.05 to 2.33 Å, 1 Cl at 2.33 Å and 2 Al at 2.56 to 2.66 Å. Those two atoms are 2.33 Å apart. Of the host's other atoms, these have drawn together: Al–Al from 3.85 to 2.59 Å. Of the host's other atoms, these have drawn apart: O–Al from 1.97 to 2.93 Å, Al–O from 1.97 to 2.70 Å and Al–O from 1.97 to 2.90 Å."}}, {"method": "HSE06", "charge": -3, "stable_for_fermi_levels_eV": [8.0, 8.11], "net_spin_μB": 1, "structure": "One Al lies between the sites, with 3 O at 1.78 to 1.99 Å and 1 Cl at 2.23 Å. One O lies between the sites, with 3 Al at 1.84 to 1.85 Å, 1 Hf at 2.01 Å and 3 O at 2.13 to 2.36 Å. One Cl lies 0.52 Å from a 4-fold site of O, with 3 Al at 2.22 to 2.25 Å, 1 Hf at 2.44 Å and 7 O at 2.48 to 2.84 Å. One Hf lies 0.34 Å from a 6-fold site of Al, with 5 O at 2.01 to 2.33 Å, 1 Cl at 2.44 Å and 1 Al at 2.56 Å. A 6-fold site of Al is empty, 1.71 Å from the Al, 4.60 Å from the O and 1.65 Å from the Cl. A 4-fold site of O is empty, 2.11 Å from the Al, 1.30 Å from the O and 3.19 Å from the Cl. The two empty sites are 3.43 Å apart. Of the host's other atoms, these have drawn apart: Al–O from 1.86 to 2.42 Å. Its largest moments, in μB, are 0.53 on Hf.", "energy_eV": {"HSE06": -15664.275}, "of_which_Kumagai_Oba_correction_eV": 0.517, "nearest_atoms": ["Al 1.04 -0.74 0.24", "O -0.87 0.02 -2.22", "Cl 0.47 1.03 1.47", "Hf -1.13 0.67 -0.33", "O 0.39 -2.15 1.12", "Al 0.95 -0.12 -2.09", "Al -1.35 -1.75 -2.38", "Al -1.30 0.79 -3.85", "O 2.74 -0.35 0.93", "O 2.04 -1.97 -0.96", "Al -1.33 -1.79 0.36", "O 1.83 -1.77 3.39", "O -2.51 -0.59 -3.43", "O -3.14 1.02 -1.13", "O -0.53 -0.41 3.45", "O -2.16 -0.36 1.35", "Al 1.23 2.53 0.01", "O 1.93 0.90 3.47", "O 0.60 1.06 -3.52", "O -0.19 2.49 -1.22", "Al -1.46 0.86 2.61", "O -2.07 2.18 1.17", "O 0.38 -1.69 -3.27", "Al 1.06 -0.44 4.42", "O -0.58 -3.11 -1.12", "O -0.63 2.43 3.33"], "next_state_found": {"method": "HSE06", "higher_by_eV": {"HSE06": 0.63}, "net_spin_μB": 1, "structure": "One Cl lies between the sites, with 4 Al at 2.03 to 2.63 Å, 4 O at 2.40 to 2.47 Å and 1 Hf at 2.54 Å. One Hf lies 0.37 Å from a 6-fold site of Al, with 5 O at 2.15 to 2.27 Å, 1 Cl at 2.54 Å and 3 Al at 2.60 to 2.74 Å. A 4-fold site of O is empty, 1.08 Å from the Cl and 1.62 Å from the Hf. Those two atoms are 2.54 Å apart. Of the host's other atoms, these have drawn together: Al–Al from 3.85 to 2.62 Å. Of the host's other atoms, these have drawn apart: O–Al from 1.97 to 2.97 Å, Al–O from 1.97 to 2.60 Å and Al–O from 1.97 to 2.68 Å. Its largest moments, in μB, are 0.45 on Hf and 0.10 on Al."}}, {"method": "HSE06", "charge": -4, "stable_for_fermi_levels_eV": null, "net_spin_μB": 0, "structure": "One Cl lies between the sites, with 3 Al at 2.04 to 2.52 Å, 1 Hf at 2.34 Å and 4 O at 2.37 to 2.61 Å. One Hf lies 0.33 Å from a 6-fold site of Al, with 5 O at 2.19 to 2.30 Å, 1 Cl at 2.34 Å and 4 Al at 2.53 to 2.70 Å. A 4-fold site of O is empty, 1.13 Å from the Cl and 1.83 Å from the Hf. Those two atoms are 2.34 Å apart. Of the host's other atoms, these have drawn together: Al–Al from 3.22 to 2.59 Å and Al–Al from 3.85 to 2.59 Å. Of the host's other atoms, these have drawn apart: Al–O from 1.97 to 2.59 Å, O–Al from 1.97 to 2.57 Å, O–Al from 1.97 to 2.80 Å, Al–O from 1.97 to 2.56 Å and Al–O from 1.97 to 2.82 Å.", "energy_eV": {"HSE06": -15655.249}, "of_which_Kumagai_Oba_correction_eV": 1.259}], "search": {"charges_tried": [-4, -3, -2, -1, 0, 1, 2, 3, 4, 5, 6], "r2SCAN_relaxations_in_the_small_cell": 638, "r2SCAN_relaxations_in_the_main_cell": 81, "HSE06_relaxations": 35}, "host_crystal": {"lattice": "relaxed in r²SCAN", "primitive_cell_Å": ["-4.7587 0.0000 0.0000", "2.3794 -4.1212 0.0000", "-2.3794 1.3737 4.3315"], "atoms_Å": ["Al -4.7587 0.0000 1.9243", "Al 0.0000 -2.7474 2.4072", "Al -2.3794 -1.3737 0.2415", "Al -2.3794 -1.3737 4.0901", "O -3.3008 0.0000 3.2487", "O -1.4579 -2.7474 1.0829", "O -3.1083 -2.8586 3.2487", "O -1.6504 0.1112 1.0829", "O -0.7289 -1.2626 3.2487", "O -4.0298 -1.4849 1.0829"], "static_permittivity_in_r2SCAN_xx_yy_zz": [9.3, 9.3, 11.3], "supercells": {"small": {"atoms": 80, "nearest_image_Å": 9.5}, "main": {"atoms": 190, "nearest_image_Å": 12.7, "matrix": [[-2, -3, -1], [0, 2, -1], [3, 0, -1]], "k_point": [0.23, -0.23, -0.25]}, "large": {"atoms": 380, "nearest_image_Å": 16.1}}}, "notes_on_the_results": {"notes_with_values_in_HSE06_unless_they_name_another_method": ["Cl_O–Hf_Al(0) was, in r²SCAN, 0.64 eV lower with its parts further apart, which isn't counted.", "Cl_O–Hf_Al(0) was, in HSE06, 0.70 eV lower with its parts further apart, which isn't counted.", "Cl_O–Hf_Al(0) has another spin within 0.1 eV, so its spin is undecided.", "Cl_O–Hf_Al(-2) has more of the host's atoms off their sites than at +2, so its further carriers may be held by the rearranged host as much as by the defect.", "Cl_O–Hf_Al(-3) has more of the host's atoms off their sites than at +2, so its further carriers may be held by the rearranged host as much as by the defect.", "Cl_O–Hf_Al(-3) has more electrons than such parts usually hold, near the conduction band, so some may be the host's own.", "Cl_O–Hf_Al(-3) wasn't searched in full, and its shape wasn't carried to further charges.", "Cl_O–Hf_Al(-1) was, in r²SCAN, 0.64 eV lower with its parts further apart, which isn't counted.", "Cl_O–Hf_Al(-1) was, in HSE06, 0.66 eV lower with its parts further apart, which isn't counted.", "Cl_O(-1) has more of the host's atoms off their sites than at +1, so its further carriers may be held by the rearranged host as much as by the defect.", "Hf_Al(-2) has more electrons than such parts usually hold, near the conduction band, so some may be the host's own.", "Hf_Al(-3) has a state in which atoms of the host have left their sites to take the further electrons, which isn't counted. It would lie under the more positive charges for a Fermi level above 7.97 eV."]}, "run_times": ["search of many r²SCAN relaxations, four at a time, in the small cell, 17 runs (80 atoms): 305 to 1,915 s each on 16 vCPUs (AMD EPYC, Intel Xeon).", "r²SCAN relaxation, in the main cell, 88 runs: 32 to 678 s each on 8 vCPUs (AMD EPYC, Intel Xeon).", "HSE06 band edges, in the primitive cell (10 atoms): 9 s on 32 vCPUs (AMD EPYC).", "r²SCAN band edges, in the primitive cell, 2 runs (10 atoms): 8 to 29 s each on 32 vCPUs (AMD EPYC).", "HSE06 relaxation, in the main cell, 29 runs: 5 to 18 s each on one H100.", "r²SCAN relaxation, in the large cell: 32 s on 32 vCPUs (AMD EPYC).", "r²SCAN relaxation, in the large cell, 5 runs: 6 to 12 s each on one H100.", "PBE0 relaxation, in the main cell, 6 runs: 5 to 10 s each on one H100.", "PBE0 band edges, in the primitive cell (10 atoms): 10 s on 32 vCPUs (AMD EPYC).", "HSE06 relaxation, in the main cell, 7 runs: 112 to 384 s each on 16 vCPUs (Intel Xeon).", "HSE06 band edges, in the primitive cell (10 atoms): 12 s on 16 vCPUs (Intel Xeon).", "PBE0 band edges, in the primitive cell (10 atoms): 36 s on 16 vCPUs (Intel Xeon)."]}